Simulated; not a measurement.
{"formula": "Li2PaSnCl8", "space_group": "P-1", "property": "orbital make-up of the electronic states", "method": {"name": "r²SCAN+rVV10, with Löwdin's projections of the states", "program": "our DFT code", "known_error": "In our tests on 61 crystals, our DFT code and VASP agreed within 0.05 eV on a centre and 1 point on a share nine times in ten, but another choice of orbitals often changes a share by 10 to 60% of itself, and typically moves a centre by 0.1 eV, or by 0.3 for an early metal's d and 0.7 for a metal's p."}, "notes": ["Our DFT code projects the states on free atoms' orbitals, made orthogonal by Löwdin's method, and our own script averages over energy, so counts and shares are approximate.", "A shell's centre is the mean energy of the middle 80% of its filled states, over all its element's atoms, and its marks are the means around their 10% and 90% points. Its count includes its share of the bonds, so a formally empty shell has one too.", "Energies are from the valence-band top, and states are counted down to −12 eV, or −17 for Pa 6d, Sn 5s, Sn 5p and Cl 3p. A shell may have gaps between its marks, so its centre is a mean and needn't be a level. Weight in a distant band can pull a mark far out, and the centre too.", "In reality the 5f states of Pa are much changed by spin–orbit coupling and by correlation, which are left out, so their figures are only a rough guide.", "The shares of the highest filled and the lowest empty state are means over any states that are degenerate with them. Those within 0.3 eV can differ, since a flatter band nearby can outweigh that state.", "The rest of the states lies in shells that aren't named, such as most elements' outer s, or in no orbital, as between the atoms. Most metals' empty p shells aren't projected on, so their neighbours' counts and shares take in part of that weight.", "The d shell of Pa is wide enough to take in part of the neighbours' states, so its weight in the filled states can be too high.", "These states are calculated without spin–orbit coupling, which would split Sn 5p.", "The remaining notes are on the crystal's structure and ground state.", "Few compounds of Pa have been made, so a missing competing phase is likelier than usual.", "A partly filled 5f shell has several states in r²SCAN, and a calculation can end in one that is up to 0.1 eV per atom above the lowest, with another gap and another ranking of the magnetic orders.", "r²SCAN puts the filled 5f levels of protactinium too high and the empty ones too low, so the real gap may be much wider than r²SCAN's, as it was by 1.5 to 2 eV in our tests of three dioxides.", "With spin–orbit coupling a gap in r²SCAN+rVV10 is usually too narrow, so it needn't be nearer the real one than the gap without.", "r²SCAN+rVV10 can choose the wrong magnetic order, or give one to a crystal that really has none."], "caution": "The crystal's structure or ground state is in some doubt; see the notes after the results.", "structure": {"cell": {"a": 6.326, "b": 6.507, "c": 8.474, "alpha": 72.08, "beta": 90.1, "gamma": 78.72}, "sites": [["Li", "2i", 0.4561, 0.3586, 0.6737], ["Pa", "1a", 0, 0, 0], ["Sn", "1b", 0, 0, 0.5], ["Cl", "2i", 0.1142, 0.2347, 0.1786], ["Cl", "2i", 0.1017, 0.2594, 0.7047], ["Cl", "2i", 0.3873, 0.7487, 0.053], ["Cl", "2i", 0.4107, 0.7393, 0.5557]], "relaxed_in": "r²SCAN+rVV10", "starting_structure": "a calculated one from the Alexandria database"}, "values": {"filled_shells": {"Pa 6d": {"electrons_per_atom": 2.1, "centre_eV": null, "lower_mark_eV": null, "upper_mark_eV": -3.8}, "Pa 5f": {"electrons_per_atom": 1.8, "centre_eV": -1.55, "lower_mark_eV": -4.2, "upper_mark_eV": 0.0}, "Sn 5s": {"electrons_per_atom": 2.0, "centre_eV": -5.85, "lower_mark_eV": -8.3, "upper_mark_eV": -1.7}, "Sn 5p": {"electrons_per_atom": 1.2, "centre_eV": null, "lower_mark_eV": null, "upper_mark_eV": -4.0}, "Cl 3p": {"electrons_per_atom": 5.4, "centre_eV": -3.99, "lower_mark_eV": -5.3, "upper_mark_eV": -3.0}}, "shares_within_0.3_eV_of_the_valence_band_top_percent": {"Pa 5f": 99}, "shares_within_0.3_eV_of_the_conduction_band_bottom_percent": {"Pa 5f": 87, "Cl 3p": 10, "the rest": 3}, "shares_of_the_highest_filled_state_percent": {"Pa 5f": 99}, "shares_of_the_lowest_empty_state_percent": {"Pa 5f": 88, "Cl 3p": 8, "the rest": 3}, "other_spins_edge_below_the_valence_band_top_eV": 1.54, "other_spins_edge_above_the_conduction_band_bottom_eV": 0.31, "top_and_bottom_have_opposite_spins": false}, "ground_state": {"method": "r²SCAN+rVV10", "program": "our DFT code", "energy_above_hull_meV_per_atom": 58, "magnetic_order": "ferromagnetic", "kind_of_order_is_decided_in_this_method": false}, "notes_on_the_results": {"notes": ["Part of Pa 6d lies far down, among the s bands, which pull its lower mark down to −16.5 eV, and can pull its centre too, which comes out at −7.02 eV, so neither is given as a value.", "Part of Sn 5p lies far down, among the s bands, which pull its lower mark down to −15.9 eV, and can pull its centre too, which comes out at −6.24 eV, so neither is given as a value.", "The remaining notes are on the crystal's structure and ground state.", "The ground state's moments on protactinium are the spins alone, without the orbital moments that spin–orbit coupling brings. The real moments on protactinium, and their order, may be quite different, or they may vanish.", "The magnetic order is undecided, since the lowest states are too close to rank with confidence."]}, "run_times": {"this_property": ["Our DFT code, r²SCAN+rVV10 single point with density of states (12 atoms, 48 k-points, 567-point k-mesh for the density of states, spin-polarised): 2.1 min on 16 vCPUs (Intel Xeon)."]}}